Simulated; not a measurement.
{"formula": "Sr2SnO4", "space_group": "Cmce", "property": "point defect", "of": {"defect": "Cr on Sn's site"}, "method": {"name": "r²SCAN supercell at one k-point, searched from several starting structures in PBEsol, corrected for its size, and set against HSE06's band edges", "program": "VASP 6.6.1, with our DFT code for the band edges and the permittivity, and pydefect 0.10.1 for the correction", "known_error": "Twenty-nine levels of Ti to Cu, nearly all in tetrahedral semiconductors, were 0.2 eV from measured ones on average, but both in gaps of over 3.5 eV were 0.8 too high; formation energies were 0.5 eV off for Schottky and Frenkel pairs, nearly all in halides, and a like calculation of neutral oxygen vacancies was 0.8 eV off."}, "notes": ["Charges from +2 to −2 were calculated, in a supercell of 84 atoms whose images lie 11.6 Å apart. There, at one mean-value k-point, away from Γ, VASP relaxed 27 defect structures with PBEsol, and then, with r²SCAN, the best at each charge that the defect held. A relaxation stops, often at its first step in the second functional, once it is predicted to gain under 4 meV more in the first or 8 meV in the second, and that gain is counted. One that runs out of steps may have up to 50 meV left. The size correction (after Kumagai and Oba) uses a static permittivity of 11 to 28 by axis.", "The remaining notes are on the crystal's structure and ground state.", "The gap in r²SCAN is typically 20 to 30% too narrow, by our tests."], "caution": "Some of these results are doubtful; see the notes after them.", "structure": {"cell": {"a": 5.719, "b": 12.534, "c": 5.806}, "sites": [["Sr", "8f", 0, 0.1469, 0.4873], ["Sn", "4a", 0, 0, 0], ["O", "8e", 0.25, 0.4834, 0.25], ["O", "8f", 0, 0.1628, 0.0466]], "relaxed_in": "r²SCAN", "starting_structure": "a calculated one from the Materials Project"}, "values": {"host_band_gap_eV": 4.61, "stable_charges": [2, 1, 0, -1], "transition_levels": [{"charges": "+2/+1", "above_valence_band_eV": 0.97, "below_conduction_band_eV": 3.64}, {"charges": "+1/0", "above_valence_band_eV": 1.66, "below_conduction_band_eV": 2.94}, {"charges": "0/-1", "above_valence_band_eV": 2.49, "below_conduction_band_eV": 2.11}], "formation_energy_with_fermi_level_at_valence_band_top_eV": {"+2": -2.35, "+1": -1.39, "0": 0.28, "-1": 2.77}, "formation_energy_with_fermi_level_in_mid_gap_eV": 0.28, "growth_for_these_energies": {"favours_the_defect": "most", "chemical_potentials_from_elements_at_0_K_eV": {"Cr": -3.11, "Sn": -1.96}, "in_equilibrium_with": ["solid Sr₂CrO₄ from the Materials Project"]}, "unpaired_electrons": {"+2": 0, "+1": 1, "0": 2, "-1": 3}, "capture_of_a_carrier": {"charge_before": -1, "captures": "hole", "zero_phonon_line_eV": 2.49, "relaxation_energy_eV": 0.89, "mean_phonon_energy_meV": 68, "huang_rhys_factor": 13.0, "classical_barrier_to_nonradiative_capture_eV": 0.72, "emission_peak_if_radiative_eV": 1.6, "emission_width_at_300_K_eV": 0.62}}, "ground_state": {"method": "r²SCAN", "program": "our DFT code", "energy_above_hull_meV_per_atom": 0, "magnetic_order": "none"}, "notes_on_the_results": {"notes": ["Aligned by the mean electrostatic potential, HSE06's valence-band top lies 0.77 eV below r²SCAN's, and its conduction-band bottom 0.15 eV above r²SCAN's, whose gap is 3.68 eV with the supercell's settings. These values leave out spin–orbit coupling, which hardly changes the ground state's gap. Unless it is said below, a deep level stays put while those edges move, so its depth changes by that edge's shift.", "At a charge of +2, it has 6 O at 1.84 to 1.86 Å, where Sn had 6 O at 2.05 Å. At a charge of +1, with one unpaired electron and 80% of the atoms' spin on one Cr, it has 6 O at 1.83 to 1.92 Å, where Sn had 6 O at 2.05 Å. At a charge of 0, with two unpaired electrons and 92% of the atoms' spin on one Cr, it has 6 O at 1.92 to 1.97 Å, where Sn had 6 O at 2.05 Å. At a charge of −1, with three unpaired electrons and 97% of the atoms' spin on one Cr, it has 6 O at 1.99 to 2.04 Å, where Sn had 6 O at 2.05 Å.", "At a charge of −1 the defect can capture a hole from the valence-band top, which frees 2.49 eV. The atoms then move, by 1.8 amu^½ Å in mass-weighted distance, and give 0.89 eV to phonons, so the emission peaks at 1.60 eV. Of that relaxation, 0.38 eV is the correction for the cell's size, mostly for the ions' polarisation beyond it. The motion and its forces are only those within the cell. By the forces that set off that motion, the phonons' mean energy is 68 meV, and so the Huang–Rhys factor is 13. That makes the band 0.58 eV wide at half its height in the cold, and 0.62 eV at 300 K. The two states' parabolas cross 0.72 eV up, which is the classical barrier to capture without light. Any error in HSE06's gap passes into these energies. Stiff modes rule the phonons' mean energy, so the Huang–Rhys factor is a lower bound. This isn't the light of a transition within Cr's own d or f shells, which wasn't calculated. The hole is taken from its band's edge, though by this method it first traps itself in this crystal, by 0.72 eV, which would lower the zero-phonon line by as much. In our tests in GaN, this method's emission peaks were 0.15 to 0.9 eV too low.", "At a charge of 0 and −2 at least one starting structure didn't settle, or rearranged the whole cell, and is left out. Where Cr has a partly filled d or f shell, its levels are less sure, since r²SCAN misplaces such a shell.", "With the Fermi level at the valence-band top, the formation energy is 10.65 eV at a charge of −2. By these runs that charge is never stable, and in a larger cell the defect may not keep it.", "O₂ is taken as no richer than at 1000 K and 1 bar, and all else is at 0 K. With the Fermi level less than 1.39 eV above the valence-band top, or less than 1.84 eV below the conduction-band bottom, its energy is below zero, so it would form until it had pushed the Fermi level back.", "Only the nearest neighbours are listed, so longer bonds may be left out. HSE06 often makes so wide a gap too narrow, by a few tenths of an eV or, in the widest, by over 2 eV, so levels may lie further from one edge or both than is given, and one just inside the true gap may be missed. The edges' error also passes into the formation energies of charged states, and of those with a shallow or localised carrier.", "Another form of this crystal is 1 meV per atom lower, so this one may be unstable to a distortion that this supercell can't hold."]}, "run_times": {"this_property": ["Our DFT code, r²SCAN single point (14 atoms, 48 k-points): 7 s on 4 vCPUs (AMD EPYC).", "Our DFT code, HSE06 single point with band energies (14 atoms, 36 k-points, bands at 1 k-point): 25 s on 16 vCPUs (AMD EPYC).", "Our DFT code, r²SCAN single point with band energies (14 atoms, 90 k-points, bands at 4 k-points): 12 s on 4 vCPUs (AMD EPYC).", "Our DFT code, r²SCAN DFPT Γ-point phonons, permittivity and Born charges with their ground state (14 atoms, 48 k-points, further k-points of its own for the field's response): 28 s on 16 vCPUs (AMD EPYC).", "pydefect, finite-size charge corrections, 20 runs: 2 to 4 s each on 4 vCPUs, summing to 51 s.", "Its runs, timed or not, include those on the perfect crystal, and any on an element, but not those behind its hull of competing phases."]}}